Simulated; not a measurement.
{"material": "amorphous Fe₅₂P₂₂Co₁₈B₈", "nominal_atomic_percent": {"B": 8.0, "Co": 18.0, "Fe": 52.0, "P": 22.0}, "how_its_cells_were_made": "The learned potential PET-OMat-S 1.0 cooled 4 melts of about 100 atoms (starting temperature 2500 to 2600 K) at 68 to 73 K/ps, with its pressure corrected to DFT's, to 45% of their starting temperature, and then to 300 K in a few ps. VASP, in r²SCAN at one k-point, with collinear spin from a ferromagnetic start, then relaxed each glass's atoms and volume at 0 K. So fast a quench leaves more disorder than a real glass has, and the composition may really crystallise or unmix.", "cell": "Number 2 of 4. One cell's values scatter about the glass's.", "atoms_in_the_cell": {"B": 8, "Co": 18, "Fe": 52, "P": 22}, "structure": {"method": "A learned potential's quench, relaxed in r²SCAN by VASP.", "cubic_cell_side_angstrom": 10.369, "positions_angstrom": {"B": [[2.85, 5.39, 3.3], [6.87, 0.67, 0.03], [4.98, 6.73, 7.82], [5.89, 9.63, 0.35], [1.99, 5.83, 9.3], [5.76, 5.82, 9.05], [4.36, 8.99, 5.45], [1.28, 3.1, 8.09]], "Co": [[3.05, 6.19, 7.01], [6.79, 8.09, 1.7], [6.89, 4.39, 2.96], [8.97, 1.87, 2.62], [8.82, 10.03, 7.36], [3.83, 6.47, 9.46], [8.8, 1.08, 0.32], [7.85, 9.2, 10.07], [8.68, 0.24, 4.59], [5.72, 7.91, 9.67], [9.41, 7.34, 1.13], [1.7, 7.41, 0.43], [1.62, 3.96, 2.3], [8.58, 4.82, 0.69], [2.48, 8.96, 6.22], [0.87, 6.99, 6.08], [1.75, 7.67, 8.37], [2.92, 4.14, 8.7]], "Fe": [[0.74, 3.78, 10.03], [10.34, 1.61, 8.47], [8.77, 8.16, 5.6], [0.46, 3.07, 6.09], [6.66, 0.34, 2.04], [9.47, 5.03, 3.14], [4.86, 2.34, 7.96], [1.35, 5.05, 4.8], [4.85, 6.23, 3.05], [8.4, 3.1, 4.87], [1.5, 10.03, 8.45], [7.78, 6.72, 9.77], [2.04, 2.41, 4.3], [3.48, 9.28, 10.19], [6.9, 1.08, 6.45], [2.64, 1.48, 1.94], [0.8, 5.16, 7.63], [2.87, 8.75, 2.34], [1.24, 6.62, 2.81], [6.49, 9.1, 5.96], [4.8, 1.24, 0.19], [0.01, 6.17, 9.62], [5.1, 4.76, 7.25], [1.17, 10.35, 0.53], [4.41, 3.82, 2.63], [5.64, 0.45, 4.3], [7.09, 6.56, 6.98], [9.01, 3.52, 7.52], [3.83, 4.68, 4.9], [5.01, 3.8, 9.95], [5.87, 3.04, 5.01], [3.15, 5.58, 1.21], [4.59, 0.37, 6.46], [9.54, 7.96, 8.42], [9.2, 5.27, 5.8], [8.9, 9.73, 2.06], [7.16, 4.38, 8.96], [6.91, 2.82, 0.89], [5.97, 5.58, 0.79], [2.32, 1.8, 9.57], [4.18, 8.54, 7.7], [2.53, 1.74, 6.98], [2.99, 10.36, 4.28], [7.13, 1.94, 8.85], [0.61, 0.54, 3.11], [5.93, 10.22, 8.61], [2.93, 7.3, 4.53], [7.19, 6.92, 4.22], [0.75, 0.56, 5.68], [0.71, 8.82, 4.32], [5.01, 7.02, 5.74], [5.06, 8.59, 3.53]], "P": [[4.38, 0.12, 2.28], [0.6, 8.71, 1.99], [4.0, 2.03, 5.1], [0.46, 2.06, 1.22], [7.74, 6.22, 2.12], [9.92, 6.78, 4.32], [9.19, 1.55, 6.4], [6.85, 3.31, 6.93], [7.34, 9.1, 3.72], [2.55, 3.98, 6.54], [0.31, 5.35, 1.26], [8.93, 5.67, 8.0], [9.82, 9.98, 9.47], [6.9, 2.22, 3.27], [8.94, 3.05, 9.81], [4.45, 7.53, 1.11], [3.11, 3.27, 0.64], [0.32, 8.96, 6.72], [3.67, 0.38, 8.47], [7.27, 8.52, 8.01], [6.02, 5.18, 4.91], [0.02, 3.07, 3.79]]}}, "density": {"method": "The volume that VASP's r²SCAN gave after the learned potential's quench.", "known_error": "Against 31 measured amorphous metals it was 3% high on average, and its root-mean-square error in a change was 9%.", "g_per_cm3": 7.05}}